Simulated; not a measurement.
{"formula": "Sr2Pb2SmCu3O8", "space_group": "P4/mmm", "property": "electric field gradients and quadrupole couplings", "method": {"name": "r²SCAN+U (U = 3 eV on Cu)", "program": "our DFT code", "known_error": "In our tests on 74 crystals, none a known magnet or with a U, 83 quadrupole couplings lay typically 10% from the measured ones, but small ones can be far off, and in four salts with nearly degenerate d orbitals Fe's Mössbauer splittings were mostly 1.6 to 3 times too large."}, "notes": ["The gradients are for atoms at rest. Vzz is the tensor's principal value of largest size. A coupling is the size of eQVzz/h, for the isotope's tabulated quadrupole moment Q (Stone, IAEA, INDC(NDS)-0833, 2021). A site's number counts its element's sites in the structure's order.", "Spin–orbit coupling is left out, which can move the gradients at and beside Pb. In our tests it moved some heavy elements' by next to nothing, and Bi's in Bi₂Se₃ by over half.", "We haven't compared a gradient at Pb with measurement, so the known error doesn't cover it.", "The gradients are those of the magnetic state, whose order, uneven filling of the orbitals or slight distortion can give a site a gradient or an asymmetry that the structure's symmetry forbids. Where it makes a site's atoms differ, the largest is given. An NQR line leaves out the hyperfine field of that order, which would split it.", "Any hyperfine field from the 4f moments of Sm is left out.", "The remaining notes are on the crystal's structure and ground state.", "Sm is calculated as trivalent, with its 4f electrons held in the core, so their moment and levels are left out. Its PAW file is pslibrary's, regenerated with an added f projector that was set by agreement with VASP.", "Sm's empty 4f level may really lie below the conduction band, and narrow the gap.", "VASP's runs for spin–orbit coupling didn't start from the ground state's filling of the orbitals, and with a U they may have ended in others.", "In our tests on ten oxides and oxychlorides of divalent Cu, the gap in r²SCAN with a U missed measured ones by 0.4 eV on average, and was from 1.0 too narrow to 0.4 too wide.", "The ground state's values with spin–orbit coupling are our DFT code's without it, plus the changes that VASP finds in r²SCAN+U, since our DFT code can't add it with our PAW files that hold 4f electrons in the core.", "r²SCAN+U can choose the wrong magnetic order, or give one to a crystal that really has none.", "Where Cu is beyond divalent, the gap and the moments can be false: r²SCAN with a U gave both to LaCuO₃, whose films are paramagnetic metals (Wang et al., arXiv:2504.07369, 2025)."], "caution": "The crystal's structure or ground state is in some doubt; see the notes after the results.", "structure": {"cell": {"a": 3.828, "c": 15.866}, "sites": [["Sr", "2g", 0, 0, 0.2211], ["Pb", "2h", 0.5, 0.5, 0.3868], ["Sm", "1a", 0, 0, 0], ["Cu", "1b", 0, 0, 0.5], ["Cu", "2h", 0.5, 0.5, 0.1079], ["O", "2g", 0, 0, 0.3828], ["O", "2h", 0.5, 0.5, 0.2516], ["O", "4i", 0, 0.5, 0.0951]], "relaxed_in": "r²SCAN+U (U = 3 eV on Cu)", "starting_structure": "a calculated one from the Materials Project"}, "values": {"sites": {"Sr": {"Vzz_1e21_V_per_m2": -1.68, "asymmetry": 0.0, "isotope": "87Sr", "quadrupole_coupling_size_MHz": 12.4, "highest_NQR_line_MHz": 2.06}, "Pb": {"Vzz_1e21_V_per_m2": -63.6, "asymmetry": 0.0}, "Sm": {"Vzz_1e21_V_per_m2": null}, "Cu1": {"Vzz_1e21_V_per_m2": -12.6, "asymmetry": 0.0, "Vzz_axis": "along c (towards a neighbouring O)", "isotope": "63Cu", "quadrupole_coupling_size_MHz": 67.1, "highest_NQR_line_MHz": 33.6}, "Cu2": {"Vzz_1e21_V_per_m2": -10.0, "asymmetry": 0.0, "Vzz_axis": "along c", "isotope": "63Cu", "quadrupole_coupling_size_MHz": 53.3, "highest_NQR_line_MHz": 26.6}, "O1": {"Vzz_1e21_V_per_m2": 2.18, "asymmetry": 0.0, "isotope": "17O", "quadrupole_coupling_size_MHz": 1.35, "highest_NQR_line_MHz": 0.405}, "O2": {"Vzz_1e21_V_per_m2": 5.99, "asymmetry": 0.0, "isotope": "17O", "quadrupole_coupling_size_MHz": 3.71, "highest_NQR_line_MHz": 1.11}, "O3": {"Vzz_1e21_V_per_m2": 9.45, "asymmetry": 0.34, "isotope": "17O", "quadrupole_coupling_size_MHz": 5.85, "highest_NQR_line_MHz": 1.72}}}, "ground_state": {"method": "r²SCAN+U", "program": "our DFT code", "energy_above_hull_meV_per_atom": 10, "magnetic_order_without_4f_moments": "antiferromagnetic"}, "notes_on_the_results": {"notes": ["In 10²¹ V/m², Vzz comes out as −8.47 (asymmetry 0.00) at Sm. That isn't given as a value, since the 4f electrons are frozen as a round shell, which leaves out their own gradient.", "By Löwdin's projections, Cu1's d orbitals hold 9.68 electrons, and dxy + dx²−y² − (dxz + dyz)/2 − dz² is +0.25, with z along the axis of Vzz; Cu2's d orbitals hold 9.32 electrons, and dxy + dx²−y² − (dxz + dyz)/2 − dz² is −0.55, with z along the axis of Vzz. These counts move charge from anions to cations, so they compare only between sites with like neighbours, and to about 0.03 electron. A positive imbalance makes Vzz more positive, but uneven p orbitals, which aren't counted, often outweigh it.", "The remaining notes are on the crystal's structure and ground state.", "The electrons with a U may settle in several states, and this is the lowest that a search found in this cell."]}, "run_times": {"this_property": ["Our DFT code, r²SCAN+U single point with electric field gradients (32 atoms, 100 k-points, spin-polarised): 35 s on 16 vCPUs (AMD EPYC).", "Our DFT code, r²SCAN+U single point (32 atoms, 100 k-points, spin-polarised): 47 s on 16 vCPUs (AMD EPYC).", "Together these used 22 vCPU-minutes."]}}